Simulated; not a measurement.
{"formula": "Cu3VS4", "space_group": "P-43m", "property": "vacancy", "of": {"defect": "Cu vacancy", "charge": 0}, "method": {"name": "r²SCAN supercell, relaxed in a fixed cell", "program": "dft", "known_error": "In 25 pure metals the vacancy's energy was 0.3 eV from the measured one on average and up to 1.1 eV off, and five vacancies other than O's in compounds with a gap were 0.2 to 1.1 eV too low; no alloy or metallic compound was checked, and of magnetic compounds only two oxides, whose O vacancies were 0.3 and 0.9 eV too high."}, "notes": ["It is in a supercell of 64 atoms that repeats every 10.8 Å.", "In the compound the chemical potential of Cu is at most its element's, and wherever it is lower, the vacancy costs less by as much.", "This functional tends to spread holes that may really be localised, with a distortion and a deep level, and no starting structure was made to localise a single one.", "Only the neutral defect was calculated, though in a crystal with a gap a charged one may cost less.", "The remaining notes are on the crystal's structure and ground state.", "r²SCAN puts Cu's and Ag's filled d levels too high, so such a compound's gap is typically 0.6 to 1.1 eV too narrow, and can close."], "caution": "Some of these results are doubtful; see the notes after them.", "structure": {"cell": {"a": 5.375}, "sites": [["Cu", "3c", 0, 0.5, 0.5], ["V", "1b", 0.5, 0.5, 0.5], ["S", "4e", 0.2632, 0.2632, 0.2632]], "relaxed_in": "r²SCAN", "starting_structure": "a measured one from the Crystallography Open Database"}, "values": {"formation_energy_with_its_atom_put_in_its_element_eV": 1.29, "the_same_with_no_atom_moved_eV": 1.37, "element_as": "fcc Cu (space group Fm-3m)", "change_of_net_moment_muB": null}, "ground_state": {"method": "r²SCAN", "program": "dft", "energy_above_hull_meV_per_atom": 0, "magnetic_order": "none"}, "notes_on_the_results": {"notes": ["Relaxing moves the nearest atoms: 4 S by 0.02 Å inwards; 2 V by 0.03 Å inwards.", "It has no moment in this cell, where both spins share an odd number of electrons equally, though a lone vacancy would have at least one unpaired. The crystal's gap in r²SCAN is 1.19 eV, and the vacancy leaves 1.0 holes in the valence band or near it. Electrons or holes crowd the band of so small a cell, and an estimate of that, 0.04 eV, has been taken off the energy.", "A learned potential (PET-OMat) gave DFT its first guess, and found no other low minimum by pushing the atoms around this vacancy."]}, "run_times": {"this_property": ["The learned potential PET-OMat, relaxations of a supercell with a vacancy (63 atoms, 1 defect position): 70 s on 16 vCPUs (AMD EPYC).", "r²SCAN relaxation in a fixed cell, 2 runs (4 k-points, 4 steps): 14 s (64 atoms) and 18 s (63 atoms) on 16 vCPUs (AMD EPYC).", "r²SCAN single point, 5 runs: from 4 s (8 atoms, 6×6×6 k-mesh) to 70 s (63 atoms, 4 k-points, spin-polarised) on 4 vCPUs (AMD EPYC), summing to 2.9 min.", "r²SCAN single point (63 atoms, 3×3×3 k-mesh): 28 s on 16 vCPUs (AMD EPYC).", "Together these used 46 vCPU-minutes.", "Its runs, timed or not, include those on the perfect crystal, but not any shared ones behind its element's energy."]}}